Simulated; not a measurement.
{"formula": "As2S3", "space_group": "P-1", "property": "point defect", "of": {"defect": "Sn on As's site", "site": ["As", "2i", 0.0648, 0.1369, 0.3318]}, "method": {"name": "HSE06 supercell at one k-point, with the atoms held where r²SCAN+rVV10 left them after a search in PBEsol, and corrected for its size", "program": "VASP 6.6.1, with our DFT code for the band gap and the permittivities, and pydefect 0.10.1 for the correction", "known_error": "Twenty donors' levels were 0.13 eV from measured ones on average, but the eight deeper than 0.1 eV were 0.3 off and the worst 1.2; it binds localised holes less deeply than our study in r²SCAN, by up to 2 eV in the widest gaps."}, "notes": ["Only the nearest neighbours are listed, so longer bonds may be left out.", "The remaining notes are on the crystal's structure and ground state.", "A real form can lie above another if it is made at high pressure or temperature. DFT can also misrank two forms, as r²SCAN puts rutile above anatase, and hcp Co above bcc.", "The gap in r²SCAN+rVV10 is typically 20 to 30% too narrow, by our tests."], "caution": "Some of these results are doubtful; see the notes after them.", "structure": {"cell": {"a": 5.759, "b": 8.807, "c": 10.266, "alpha": 77.9, "beta": 76.19, "gamma": 89.85}, "sites": [["As", "2i", 0.0648, 0.1369, 0.3318], ["As", "2i", 0.1881, 0.8271, 0.1626], ["As", "2i", 0.3766, 0.6764, 0.8339], ["As", "2i", 0.3911, 0.3616, 0.6723], ["S", "2i", 0.0543, 0.2759, 0.6262], ["S", "2i", 0.0985, 0.0804, 0.1213], ["S", "2i", 0.2475, 0.4236, 0.881], ["S", "2i", 0.2427, 0.3802, 0.2523], ["S", "2i", 0.311, 0.7761, 0.6228], ["S", "2i", 0.4986, 0.1182, 0.7556]], "relaxed_in": "r²SCAN+rVV10", "starting_structure": "a measured one from the Crystallography Open Database"}, "values": {"host_band_gap_eV": 2.64, "stable_charges": [1, 0, -1], "transition_levels": [{"charges": "+1/0", "above_valence_band_eV": 0.26, "below_conduction_band_eV": 2.37}, {"charges": "0/-1", "above_valence_band_eV": 0.85, "below_conduction_band_eV": 1.78}]}, "ground_state": {"method": "r²SCAN+rVV10", "program": "our DFT code", "energy_above_hull_meV_per_atom": 6, "magnetic_order": "none"}, "notes_on_the_results": {"notes": ["Charges from +1 to −1 were calculated, in a supercell of 60 atoms whose images lie 10.5 Å apart. There, at one mean-value k-point, away from Γ, VASP relaxed ten defect structures with PBEsol, and then, with r²SCAN+rVV10, the best at each charge that the defect held. A relaxation stops, often at its first step in the second functional, once it is predicted to gain under 4 meV more in the first or 8 meV in the second, and that gain is counted. One that runs out of steps may have up to 50 meV left. The size correction (after Kumagai and Oba) uses a static permittivity of 5.6 to 9.5 by axis. Of three sites it is on the one that is lowest at a charge of −1, by 0.06 and 0.14 eV in PBEsol. Its other charges were started only there, and on another site its levels may differ. Of the four sites that As has, only three were calculated.", "VASP then ran HSE06 on four of the defect's structures and on the perfect cell, with the atoms held. Those are the states that were stable in r²SCAN or might become so, and the hybrid hasn't tested any other charge. The valence-band top is the perfect cell's highest level, moved by r²SCAN's step from its k-point to the true top, and the gap of 2.6 eV is HSE06's by our DFT code.", "As the Fermi level rises through the gap, the defect's charge goes from +1 to 0, then −1. (+1/0) lies 0.26 eV above the valence-band top and 2.37 eV below the conduction-band bottom. (0/−1) lies 0.85 eV above the valence-band top and 1.78 eV below the conduction-band bottom.", "Counting from the valence-band top, the study from r²SCAN+rVV10's energies, in the same gap, has (+1/0) unsettled at 0.06 eV; (0/−1) at 0.87 eV. That study's energy at a charge of 0 isn't plain r²SCAN's, whose self-interaction tends to spread a carrier. The trapped hole's energy is taken from its orbital, as calculated in the same structure without that carrier.", "At a charge of −1, it has 3 S at 2.59 Å, where As had 3 S at 2.28 Å, and lies 0.3 Å off the site. At a charge of 0, with one unpaired electron and 38% of the atoms' spin on one Sn, it has 3 S at 2.49 Å, where As had 3 S at 2.28 Å. At a charge of +1, it has 5 S at 2.58 to 3.10 Å, where As had 3 S at 2.28 Å (of which 1 S is now 3.62 Å away), and lies 1.3 Å off the site, and one S atom has moved 1.4 Å off its site.", "With self-interaction taken out, the study in r²SCAN traps a hole 0.87 eV from the valence-band top, at a charge of 0. Methods can differ by half an eV or more on such a carrier, even on one structure.", "At a charge of −1 at least one starting structure didn't settle, or rearranged the whole cell, and is left out.", "HSE06 often makes so wide a gap too narrow, by a few tenths of an eV or, in the widest, by over 2 eV, so levels may lie further from one edge or both than is given, and one just inside the true gap may be missed.", "The remaining notes are on the crystal's structure and ground state.", "The crystal lies 6 meV per atom above another structure of this formula, a measured one (COD 9008211) in space group P2_1/c."]}, "run_times": {"this_property": ["Our DFT code, r²SCAN single point (20 atoms, 24 k-points): 14 s on 4 vCPUs (AMD EPYC).", "Our DFT code, r²SCAN single point (20 atoms, 84 k-points): 11 s on 16 vCPUs (AMD EPYC).", "Our DFT code, r²SCAN single point with band energies, 4 runs (20 atoms): from 8 s (24 k-points, bands at 30 k-points) to 17 s (24 k-points, bands at 85 k-points) on 16 vCPUs (AMD EPYC), summing to 44 s.", "Our DFT code, HSE06 single point with band energies (20 atoms, 24 k-points, bands at 3 k-points): 2.2 min on 32 vCPUs (AMD EPYC).", "Our DFT code, r²SCAN DFPT Γ-point phonons, permittivity and Born charges with their ground state (20 atoms, 36 k-points, further k-points of its own for the field's response): 1.7 min on 16 vCPUs (AMD EPYC).", "pydefect, finite-size charge corrections, 18 runs: 2 to 3 s each on 4 vCPUs (Intel Xeon), summing to 43 s.", "Its runs, timed or not, include those on the perfect crystal, and the semilocal search for the defect's structures."]}}